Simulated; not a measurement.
{"formula": "YRhGe2", "space_group": "Immm", "property": "electron–phonon coupling and superconductivity", "method": {"name": "Harmonic phonons and their coupling to the electrons by linear response in r²SCAN, without spin–orbit coupling, and then the isotropic Eliashberg equations, with an assumed μ* of 0.13, the conventional value (arXiv:cond-mat/9604124), which we take at the phonons' root mean square energy", "program": "dft", "known_error": "In our tests on 39 superconductors it gave 0.3 to 5.5 times the measured transition temperature, and typically 1.3 times, on 20 its λ was typically 1.5 times the value inferred from experiment, and a few metals that hardly superconduct, or don't, got transitions of up to 12 K."}, "notes": ["The mesh of phonons stands for a supercell 13 Å wide. The electrons' smearing of 0.4 eV, with which the phonons were calculated, can hide a weak charge-density wave. For the sums over the Fermi surface, the phonons and their coupling were interpolated onto a much denser mesh.", "A transition temperature of zero means that none was found down to 0.1 K."], "caution": "Some of these results are doubtful; see the notes after them.", "structure": {"cell": {"a": 4.271, "b": 8.854, "c": 15.916}, "sites": [["Y", "4g", 0, 0.2364, 0], ["Y", "4i", 0, 0, 0.206], ["Rh", "8l", 0, 0.2481, 0.3534], ["Ge", "4i", 0, 0, 0.4214], ["Ge", "4j", 0.5, 0, 0.0773], ["Ge", "8l", 0, 0.3464, 0.1983]], "relaxed_in": "r²SCAN", "starting_structure": "a calculated one from the Open Quantum Materials Database"}, "values": {"electron_phonon_coupling_lambda": 0.32, "lambda_by_the_element_that_moves": {"Y": 0.1, "Rh": 0.07, "Ge": 0.16}, "three_lowest_branches_share_of_lambda_percent": 15, "most_strongly_coupled_share_of_the_zone_that_gives_half_of_lambda_percent": 39, "superconducting_temperature_K": 0.0, "superconducting_temperature_at_other_mu_star_K": {"0.10": 0.14, "0.16": 0}, "superconducting_temperature_anisotropic_K": 0.0, "sommerfeld_coefficient_with_phonon_enhancement_mJ_per_K2_per_mol_of_formula_units": 3.0, "states_of_both_spins_at_fermi_level_per_eV_per_atom": 0.24, "plasma_energy_eV": 3.2, "root_mean_square_fermi_speed_1e6_m_per_s": 0.56, "coupling_weighted_logarithmic_mean_phonon_energy_meV": 14, "coupling_weighted_root_mean_square_phonon_energy_meV": 16, "lambda_times_mean_square_phonon_energy_meV2": 88, "phonon_energy_below_which_half_of_lambda_lies_meV": 13, "highest_phonon_energy_meV": 34}, "ground_state": {"method": "r²SCAN", "program": "dft", "energy_above_hull_meV_per_atom": 0, "magnetic_order": "none"}, "notes_on_the_results": {"notes": ["With an eighth of the points on the mesh for the Fermi surface, λ comes out 2% higher. The full mesh's density of states is within 3% of the converged one. The phonons' own mesh wasn't refined. The phonons were calculated directly at none of the wavevectors that would double the primitive cell, so an instability there could be missed.", "The remaining notes are on the crystal's structure and ground state.", "Learned potentials relaxed some other structures of this formula and put them higher, and DFT didn't calculate them, so one may still be lower."]}, "run_times": {"this_property": ["r²SCAN single point (16 atoms, 40 k-points): 12 s on 4 vCPUs (Intel Xeon).", "r²SCAN single point (16 atoms, 288 k-points): 6 s on 16 vCPUs (AMD EPYC).", "r²SCAN relaxation (16 atoms, 135 k-points, 4 steps): 7 s on 16 vCPUs (AMD EPYC).", "r²SCAN DFPT electron–phonon coupling with its ground state, Boltzmann resistivity and Eliashberg equations (16 atoms, 243 k-points, 9-point q-mesh, 4,608-point fine k- and q-mesh): 99 min on 60 vCPUs (Intel Xeon).", "Together these used 99 vCPU-hours."]}}